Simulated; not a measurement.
{"series": "A free film of tetragonal (P4₂/nmc) Hf0.5Zr0.5O2 with (112) faces, 8 layers of cations thick, bare", "what_changes": "the strain", "about": "These values are gathered from the members' own records, and the series may have further members that aren't given here. A pair of members is compared in the methods that have both. The methods disagree on it if two put it in opposite orders, each by more than any stated margin, and it's otherwise too close to tell if one is within that margin. Signs are counted likewise. A percentage is null where the mean size is within the margin. Agreement between methods doesn't show that they're right.", "quantities": [{"quantity": "the mean surface energy of its two faces, in J/m²", "methods_and_checks": ["Single points, in VASP unless another code is named, on r²SCAN+rVV10 structures that the learned potential PET-MAD searched, at 0 K with static nuclei. One-shot HSE06 is HSE06's energy and levels on r²SCAN+rVV10's orbitals, without self-consistency. r²SCAN+rVV10's bare surface energies, as means over Wulff shapes, against 17 measured on oxides, nearly all by calorimetry on powders: 28% off on average (our mark is 25%), and 7 are too large in size; the changes between them are 79% off (mark 50%), and 37 of 49 go the right way. This missed our marks. The measurements disagree too: monoclinic ZrO2 has 3.45 J/m² by its heat of solution (Radha et al., 2009), and 1.93 by that of adsorbing water (Drazin and Castro, 2015). r²SCAN+rVV10's shifts of the outer atoms, against 18 from diffraction on TiO2, Al2O3, MgO and ZnO: 64% off on average (our mark is 40%), and 12 are too large in size; 16 of 18 have the right sign. This missed our marks. A search with twice the effort, from another seed, found a lower form, by over 0.02 J/m², in 0 of 40 bare films that keep their phase. The largest gain was 0.00 J/m², or 0% of their mean surface energy. The records give the forms so found, but a film with no such start may have missed as much."], "members": [{"member": "at -3% biaxial strain", "note": "It has left its phase, as it was cut."}, {"member": "at -1.5% biaxial strain", "r²SCAN+rVV10": 1.926, "r²SCAN": 1.649, "PBEsol": 1.575, "LDA": 1.88, "one-shot HSE06": 1.527, "HSE06": 1.527}, {"member": "at its crystal's own lattice", "note": "It has left its phase, as it was cut, and its middle fits the polar orthorhombic (Pca2₁) crystal."}, {"member": "at +1.5% biaxial strain", "note": "A film that we count as having left this phase is 0.29 J/m² lower in r²SCAN+rVV10. Any faces with which it leaves its phase are passed over, so its faces needn't be those that it has at other thicknesses.", "r²SCAN+rVV10": 1.99, "r²SCAN": 1.732, "PBEsol": 1.623, "LDA": 1.864, "one-shot HSE06": 1.578, "HSE06": 1.576}, {"member": "at +3% biaxial strain", "note": "A film that we count as having left this phase is 0.18 J/m² lower in r²SCAN+rVV10. Any faces with which it leaves its phase are passed over, so its faces needn't be those that it has at other thicknesses.", "r²SCAN+rVV10": 1.89, "r²SCAN": 1.646, "PBEsol": 1.528, "LDA": 1.747, "one-shot HSE06": 1.491, "HSE06": 1.489}, {"member": "with its lattice free", "note": "It has left its phase, as it was cut, and its middle fits the polar orthorhombic (Pca2₁) crystal. DFT relaxed no start in that phase."}], "agreement": {"margin": 0.02, "all methods": {"on_each_member's_sign": {"agree": 3, "disagree": 0}, "on_each_pair's_order": {"agree": 1, "disagree": 0, "too_close_to_tell": 2}}, "r²SCAN against r²SCAN+rVV10": {"on_each_member's_sign": {"agree": 3, "disagree": 0}, "on_each_pair's_order": {"agree": 2, "disagree": 0, "too_close_to_tell": 1}, "mean_difference": -0.26, "mean_absolute_difference_as_percent_of_the_mean_size": 13.4, "mean_absolute_difference_in_changes_between_members_as_percent_of_their_mean_size": 33.0}, "PBEsol against r²SCAN+rVV10": {"on_each_member's_sign": {"agree": 3, "disagree": 0}, "on_each_pair's_order": {"agree": 3, "disagree": 0}, "mean_difference": -0.36, "mean_absolute_difference_as_percent_of_the_mean_size": 18.6, "mean_absolute_difference_in_changes_between_members_as_percent_of_their_mean_size": 16.0}, "LDA against r²SCAN+rVV10": {"on_each_member's_sign": {"agree": 3, "disagree": 0}, "on_each_pair's_order": {"agree": 2, "disagree": 0, "too_close_to_tell": 1}, "mean_difference": -0.105, "mean_absolute_difference_as_percent_of_the_mean_size": 5.4, "mean_absolute_difference_in_changes_between_members_as_percent_of_their_mean_size": 97.0}, "one-shot HSE06 against r²SCAN+rVV10": {"on_each_member's_sign": {"agree": 3, "disagree": 0}, "on_each_pair's_order": {"agree": 3, "disagree": 0}, "mean_difference": -0.403, "mean_absolute_difference_as_percent_of_the_mean_size": 20.8, "mean_absolute_difference_in_changes_between_members_as_percent_of_their_mean_size": 13.0}, "HSE06 against r²SCAN+rVV10": {"on_each_member's_sign": {"agree": 3, "disagree": 0}, "on_each_pair's_order": {"agree": 3, "disagree": 0}, "mean_difference": -0.405, "mean_absolute_difference_as_percent_of_the_mean_size": 20.9, "mean_absolute_difference_in_changes_between_members_as_percent_of_their_mean_size": 15.0}}}, {"quantity": "the film's energy over the compound's usual crystal, in meV per cation", "methods_and_checks": ["Single points, in VASP unless another code is named, on r²SCAN+rVV10 structures that the learned potential PET-MAD searched, at 0 K with static nuclei. One-shot HSE06 is HSE06's energy and levels on r²SCAN+rVV10's orbitals, without self-consistency. r²SCAN+rVV10's bare surface energies, as means over Wulff shapes, against 17 measured on oxides, nearly all by calorimetry on powders: 28% off on average (our mark is 25%), and 7 are too large in size; the changes between them are 79% off (mark 50%), and 37 of 49 go the right way. This missed our marks. The measurements disagree too: monoclinic ZrO2 has 3.45 J/m² by its heat of solution (Radha et al., 2009), and 1.93 by that of adsorbing water (Drazin and Castro, 2015). r²SCAN+rVV10's shifts of the outer atoms, against 18 from diffraction on TiO2, Al2O3, MgO and ZnO: 64% off on average (our mark is 40%), and 12 are too large in size; 16 of 18 have the right sign. This missed our marks. A search with twice the effort, from another seed, found a lower form, by over 0.02 J/m², in 0 of 40 bare films that keep their phase. The largest gain was 0.00 J/m², or 0% of their mean surface energy. The records give the forms so found, but a film with no such start may have missed as much."], "members": [{"member": "at -3% biaxial strain", "note": "It has left its phase, as it was cut.", "r²SCAN+rVV10": 644.1, "r²SCAN": 587.0, "PBEsol": 554.3, "LDA": 605.5, "one-shot HSE06": 553.4, "HSE06": 552.0}, {"member": "at -1.5% biaxial strain", "r²SCAN+rVV10": 644.9, "r²SCAN": 591.1, "PBEsol": 555.5, "LDA": 604.1, "one-shot HSE06": 563.2, "HSE06": 561.8}, {"member": "at its crystal's own lattice", "note": "It has left its phase, as it was cut, and its middle fits the polar orthorhombic (Pca2₁) crystal.", "r²SCAN+rVV10": 602.5, "r²SCAN": 550.3, "PBEsol": 512.0, "LDA": 552.6, "one-shot HSE06": 523.8, "HSE06": 523.4}, {"member": "at +1.5% biaxial strain", "note": "A film that we count as having left this phase is 0.29 J/m² lower in r²SCAN+rVV10. Any faces with which it leaves its phase are passed over, so its faces needn't be those that it has at other thicknesses.", "r²SCAN+rVV10": 694.4, "r²SCAN": 633.1, "PBEsol": 599.3, "LDA": 663.0, "one-shot HSE06": 603.9, "HSE06": 602.6}, {"member": "at +3% biaxial strain", "note": "A film that we count as having left this phase is 0.18 J/m² lower in r²SCAN+rVV10. Any faces with which it leaves its phase are passed over, so its faces needn't be those that it has at other thicknesses.", "r²SCAN+rVV10": 715.1, "r²SCAN": 649.3, "PBEsol": 616.6, "LDA": 690.1, "one-shot HSE06": 621.1, "HSE06": 619.8}, {"member": "with its lattice free", "note": "It has left its phase, as it was cut, and its middle fits the polar orthorhombic (Pca2₁) crystal. DFT relaxed no start in that phase.", "r²SCAN+rVV10": 597.9, "r²SCAN": 543.4, "PBEsol": 508.6, "LDA": 556.3, "one-shot HSE06": 519.0, "HSE06": 518.6}], "agreement": {"margin": 3.0, "all methods": {"on_each_member's_sign": {"agree": 6, "disagree": 0}, "on_each_pair's_order": {"agree": 13, "disagree": 1, "too_close_to_tell": 1}}, "r²SCAN against r²SCAN+rVV10": {"on_each_member's_sign": {"agree": 6, "disagree": 0}, "on_each_pair's_order": {"agree": 14, "disagree": 0, "too_close_to_tell": 1}, "mean_difference": -57.5, "mean_absolute_difference_as_percent_of_the_mean_size": 8.8, "mean_absolute_difference_in_changes_between_members_as_percent_of_their_mean_size": 10.8}, "PBEsol against r²SCAN+rVV10": {"on_each_member's_sign": {"agree": 6, "disagree": 0}, "on_each_pair's_order": {"agree": 14, "disagree": 0, "too_close_to_tell": 1}, "mean_difference": -92.1, "mean_absolute_difference_as_percent_of_the_mean_size": 14.2, "mean_absolute_difference_in_changes_between_members_as_percent_of_their_mean_size": 7.4}, "LDA against r²SCAN+rVV10": {"on_each_member's_sign": {"agree": 6, "disagree": 0}, "on_each_pair's_order": {"agree": 13, "disagree": 1, "too_close_to_tell": 1}, "mean_difference": -37.9, "mean_absolute_difference_as_percent_of_the_mean_size": 5.8, "mean_absolute_difference_in_changes_between_members_as_percent_of_their_mean_size": 18.2}, "one-shot HSE06 against r²SCAN+rVV10": {"on_each_member's_sign": {"agree": 6, "disagree": 0}, "on_each_pair's_order": {"agree": 14, "disagree": 0, "too_close_to_tell": 1}, "mean_difference": -85.8, "mean_absolute_difference_as_percent_of_the_mean_size": 13.2, "mean_absolute_difference_in_changes_between_members_as_percent_of_their_mean_size": 14.0}, "HSE06 against r²SCAN+rVV10": {"on_each_member's_sign": {"agree": 6, "disagree": 0}, "on_each_pair's_order": {"agree": 14, "disagree": 0, "too_close_to_tell": 1}, "mean_difference": -86.8, "mean_absolute_difference_as_percent_of_the_mean_size": 13.4, "mean_absolute_difference_in_changes_between_members_as_percent_of_their_mean_size": 14.9}}}, {"quantity": "the film's gap, in eV", "methods_and_checks": ["Single points, in VASP unless another code is named, on r²SCAN+rVV10 structures that the learned potential PET-MAD searched, at 0 K with static nuclei. One-shot HSE06 is HSE06's energy and levels on r²SCAN+rVV10's orbitals, without self-consistency. The crystals' ionisation energies in HSE06, one-shot or self-consistent, against 9 from photoemission on oxides and GaN: 7% off on average (our mark is 10%), and 3 are too large in size; the changes between them are 71% off (mark 50%), and 24 of 27 go the right way. This missed our marks. A search with twice the effort, from another seed, found a lower form, by over 0.02 J/m², in 0 of 40 bare films that keep their phase. The largest gain was 0.00 J/m², or 0% of their mean surface energy. The records give the forms so found, but a film with no such start may have missed as much. One-shot gaps are wider than self-consistent ones by 10% in TiO2, 32% in CeO2, and within 5% of them in our other compounds that had both."], "members": [{"member": "at -3% biaxial strain", "note": "It has left its phase, as it was cut.", "r²SCAN+rVV10": 3.42, "one-shot HSE06": 4.65, "HSE06": 4.54}, {"member": "at -1.5% biaxial strain", "r²SCAN+rVV10": 3.79, "one-shot HSE06": 5.02, "HSE06": 4.9}, {"member": "at its crystal's own lattice", "note": "It has left its phase, as it was cut, and its middle fits the polar orthorhombic (Pca2₁) crystal.", "r²SCAN+rVV10": 4.02, "one-shot HSE06": 5.22, "HSE06": 5.1}, {"member": "at +1.5% biaxial strain", "note": "A film that we count as having left this phase is 0.29 J/m² lower in r²SCAN+rVV10. Any faces with which it leaves its phase are passed over, so its faces needn't be those that it has at other thicknesses.", "r²SCAN+rVV10": 3.84, "one-shot HSE06": 5.06, "HSE06": 4.95}, {"member": "at +3% biaxial strain", "note": "A film that we count as having left this phase is 0.18 J/m² lower in r²SCAN+rVV10. Any faces with which it leaves its phase are passed over, so its faces needn't be those that it has at other thicknesses.", "r²SCAN+rVV10": 3.94, "one-shot HSE06": 5.15, "HSE06": 5.04}, {"member": "with its lattice free", "note": "It has left its phase, as it was cut, and its middle fits the polar orthorhombic (Pca2₁) crystal. DFT relaxed no start in that phase.", "r²SCAN+rVV10": 4.08, "one-shot HSE06": 5.28, "HSE06": 5.15}], "agreement": {"margin": 0.05, "all methods": {"on_each_member's_sign": {"agree": 6, "disagree": 0}, "on_each_pair's_order": {"agree": 13, "disagree": 0, "too_close_to_tell": 2}}, "one-shot HSE06 against r²SCAN+rVV10": {"on_each_member's_sign": {"agree": 6, "disagree": 0}, "on_each_pair's_order": {"agree": 14, "disagree": 0, "too_close_to_tell": 1}, "mean_difference": 1.22, "mean_absolute_difference_as_percent_of_the_mean_size": 31.6, "mean_absolute_difference_in_changes_between_members_as_percent_of_their_mean_size": 6.1}, "HSE06 against r²SCAN+rVV10": {"on_each_member's_sign": {"agree": 6, "disagree": 0}, "on_each_pair's_order": {"agree": 13, "disagree": 0, "too_close_to_tell": 2}, "mean_difference": 1.1, "mean_absolute_difference_as_percent_of_the_mean_size": 28.5, "mean_absolute_difference_in_changes_between_members_as_percent_of_their_mean_size": 8.6}}}, {"quantity": "the crystal's ionisation energy through the film's faces, as their mean, in eV", "methods_and_checks": ["Single points, in VASP unless another code is named, on r²SCAN+rVV10 structures that the learned potential PET-MAD searched, at 0 K with static nuclei. One-shot HSE06 is HSE06's energy and levels on r²SCAN+rVV10's orbitals, without self-consistency. The crystals' ionisation energies in HSE06, one-shot or self-consistent, against 9 from photoemission on oxides and GaN: 7% off on average (our mark is 10%), and 3 are too large in size; the changes between them are 71% off (mark 50%), and 24 of 27 go the right way. This missed our marks. A search with twice the effort, from another seed, found a lower form, by over 0.02 J/m², in 0 of 40 bare films that keep their phase. The largest gain was 0.00 J/m², or 0% of their mean surface energy. The records give the forms so found, but a film with no such start may have missed as much. One-shot gaps are wider than self-consistent ones by 10% in TiO2, 32% in CeO2, and within 5% of them in our other compounds that had both."], "members": [{"member": "at -3% biaxial strain", "note": "It has left its phase, as it was cut."}, {"member": "at -1.5% biaxial strain", "r²SCAN+rVV10": 7.31, "one-shot HSE06": 8.03, "HSE06": 8.02}, {"member": "at its crystal's own lattice", "note": "It has left its phase, as it was cut, and its middle fits the polar orthorhombic (Pca2₁) crystal."}, {"member": "at +1.5% biaxial strain", "note": "A film that we count as having left this phase is 0.29 J/m² lower in r²SCAN+rVV10. Any faces with which it leaves its phase are passed over, so its faces needn't be those that it has at other thicknesses.", "r²SCAN+rVV10": 7.12, "one-shot HSE06": 7.85, "HSE06": 7.83}, {"member": "at +3% biaxial strain", "note": "A film that we count as having left this phase is 0.18 J/m² lower in r²SCAN+rVV10. Any faces with which it leaves its phase are passed over, so its faces needn't be those that it has at other thicknesses.", "r²SCAN+rVV10": 6.93, "one-shot HSE06": 7.66, "HSE06": 7.64}, {"member": "with its lattice free", "note": "It has left its phase, as it was cut, and its middle fits the polar orthorhombic (Pca2₁) crystal. DFT relaxed no start in that phase."}], "agreement": {"margin": 0.05, "all methods": {"on_each_member's_sign": {"agree": 3, "disagree": 0}, "on_each_pair's_order": {"agree": 3, "disagree": 0}}, "one-shot HSE06 against r²SCAN+rVV10": {"on_each_member's_sign": {"agree": 3, "disagree": 0}, "on_each_pair's_order": {"agree": 3, "disagree": 0}, "mean_difference": 0.727, "mean_absolute_difference_as_percent_of_the_mean_size": 10.2, "mean_absolute_difference_in_changes_between_members_as_percent_of_their_mean_size": 2.6}, "HSE06 against r²SCAN+rVV10": {"on_each_member's_sign": {"agree": 3, "disagree": 0}, "on_each_pair's_order": {"agree": 3, "disagree": 0}, "mean_difference": 0.71, "mean_absolute_difference_as_percent_of_the_mean_size": 10.0, "mean_absolute_difference_in_changes_between_members_as_percent_of_their_mean_size": 0.0}}}, {"quantity": "the mean surface stress, in N/m", "methods_and_checks": ["Single points, in VASP unless another code is named, on r²SCAN+rVV10 structures that the learned potential PET-MAD searched, at 0 K with static nuclei. One-shot HSE06 is HSE06's energy and levels on r²SCAN+rVV10's orbitals, without self-consistency. It hasn't been checked against measurements. A search with twice the effort, from another seed, found a lower form, by over 0.02 J/m², in 0 of 40 bare films that keep their phase. The largest gain was 0.00 J/m², or 0% of their mean surface energy. The records give the forms so found, but a film with no such start may have missed as much."], "members": [{"member": "at -3% biaxial strain", "note": "It has left its phase, as it was cut."}, {"member": "at -1.5% biaxial strain", "r²SCAN+rVV10": 3.47}, {"member": "at its crystal's own lattice", "note": "It has left its phase, as it was cut, and its middle fits the polar orthorhombic (Pca2₁) crystal."}, {"member": "at +1.5% biaxial strain", "note": "A film that we count as having left this phase is 0.29 J/m² lower in r²SCAN+rVV10. Any faces with which it leaves its phase are passed over, so its faces needn't be those that it has at other thicknesses.", "r²SCAN+rVV10": -1.49}, {"member": "at +3% biaxial strain", "note": "A film that we count as having left this phase is 0.18 J/m² lower in r²SCAN+rVV10. Any faces with which it leaves its phase are passed over, so its faces needn't be those that it has at other thicknesses.", "r²SCAN+rVV10": -1.47}]}]}